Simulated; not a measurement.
{"material": "amorphous SiO₂/largely crystalline HfO₂ with an oxide layer of 75% Ti and 25% Pm", "family": "dipole layers between amorphous silica and largely crystalline hafnia", "design": {"dopant": "Ti", "codopant": "Pm", "share": 25}, "added_cations_1e14_per_cm2": {"Pm": 1.81, "Ti": 5.44}, "method": "Learned potentials made this structure. NEP89 quenched the two films, and PET-MAD relaxed them, and then, with every mass set to 25 u, melted the middle of the stack at 5000 K, held it at 3200 K for 4.5 ps, cooled it to 1400 K in 9 ps and then to 100 K, and relaxed it. r²SCAN in our DFT code at 500 eV (PAW, Γ point, dipole correction) then relaxed it for up to 12 steps, towards 0.12 eV/Å. Atoms tagged 0 stayed where the potentials put them, and those tagged 2 moved as one body. The undoped stacks' and crystalline oxides' values were calculated beforehand in our DFT code, with the same PAW files. A threshold shift is the vacuum step of a blank, which is the same stack with a layer of HfO₂, less this stack's. The learned potential is poor for open 4f shells, so it melted La in place of Pm, and only the DFT relaxation tells the two apart. There Pm is trivalent, with its 4f electrons held in the core, so their levels are left out of the gap.", "check_against_measurements": "This method missed its check: for six elements, differences between mean shifts were 0.32 V off, where 0.25 was allowed and predicting no change gives 0.44. That supports a large change's direction, and not its size. The other quantities are unchecked. No measured shift was compared for Pm. Measured with Ti alone, in other stacks: about +0.25 V for 1 nm of its oxide (Maeng et al., Applied Physics Letters 96, 082905, 2010).", "limits": "There is no silicon channel, gate metal or fixed charge, and the layer was put at the interface by hand. The potentials have no explicit long-range electrostatics. PET-MAD's energies favour large dipoles more than r²SCAN's do, so it probably exaggerates differences between layers. The slab's free faces can set its gap. The melt's height is fixed by an assumed volume for each oxide, which the added thickness mostly repeats.", "note": "This is one small glass. Its step scatters from glass to glass by 0.6 to 1.2 V, depending on the layer, so only the mean of many is a prediction. A state's shares are as our DFT code divides it among the atoms, and another division would give other shares.", "caution": "Some of these results are doubtful; see the notes after them.", "zero_of_the_shifts": "The blank only adds HfO₂ to HfO₂, which should shift nothing, yet its vacuum step lies 0.26 ± 0.05 V from that of the stack with no layer, for an unknown cause. So the zero of these shifts is unsure by about that much, and those from the blank were mostly more negative than the measured ones. This layer's mean shift is negative from the blank and positive from the stack with no layer, so the calculation doesn't show which way it moves a threshold.", "threshold_shift_of_all_cells_V": {"mean": -0.133, "standard_error": 0.073, "cells": 127, "mean_from_the_stack_with_no_layer": 0.135}, "r2SCAN": {"vacuum_step_hafnia_less_silica_eV": -1.736, "slab_gap_eV": 3.139, "highest_filled_state_shares": {"Si": 0.02, "O": 0.95, "Hf": 0.0, "Ti": 0.01, "Pm": 0.02}, "lowest_empty_state_shares": {"Si": 0.0, "O": 0.24, "Hf": 0.04, "Ti": 0.71, "Pm": 0.0}, "threshold_shift_V": 0.262, "largest_force_left_eV_per_angstrom": 0.153, "dopants": {"Pm": {"effective_coordination_number": 4.7, "oxygen_bond_angstrom": 2.324, "share_of_its_oxygens_on_Si": 0.38, "share_of_its_oxygens_on_Hf": 0.38}, "Ti": {"effective_coordination_number": 4.13, "oxygen_bond_angstrom": 1.845, "share_of_its_oxygens_on_Si": 0.22, "share_of_its_oxygens_on_Hf": 0.57}}, "Si_O_Si_bridges": 41, "oxygens_on_one_Si": 14, "O_O_bonds": 0}, "structure_from_the_learned_potentials": {"cell_angstrom": [10.5, 10.5, 29.0], "elements": "Si Si O O O O O Si O O Si O O O Si O O O Si O O Si Si O O O O Si O O O O Si O Si O Si O Si O O O O O Si O Si Si Si O O Si Si O O O O O O Si O O O O O Si O Si Si O Si O O O O Hf O Hf Hf Hf O O O O O O Hf Hf Hf O O O Hf Hf Hf O O O O O Hf O O O O Hf Hf O O Hf O Hf O O O Hf Hf O O O Hf Hf O O Hf O Hf Hf O Hf O Hf O O O O O O O O O O O O O O O Ti Ti Ti Ti O Pm Pm O O O O O O O O Ti O Ti O O", "tags": "00011101010000001100100100011011000111101101111110000000010110110001011022212212211211211212211211212222111122221212121212111122212211111111222211111111111111111111111", "positions_angstrom": [[7.484, 8.54, 6.23], [7.099, 0.85, 6.219], [1.597, 6.34, 5.888], [4.68, 4.58, 12.106], [6.271, 0.669, 15.056], [6.437, 8.966, 12.675], [4.735, 9.194, 8.897], [1.475, 7.779, 11.144], [6.748, 2.186, 5.352], [10.111, 2.823, 11.496], [2.865, 2.581, 6.355], [6.34, 3.605, 7.463], [8.898, 7.745, 6.277], [1.711, 3.65, 5.918], [1.023, 4.974, 6.529], [5.766, 0.5, 7.118], [1.831, 5.329, 15.661], [8.11, 8.17, 10.444], [5.43, 6.338, 5.994], [4.28, 2.982, 5.715], [7.944, 2.471, 10.238], [6.027, 9.98, 8.369], [9.657, 0.68, 8.049], [9.697, 4.592, 9.65], [5.428, 6.012, 7.609], [2.886, 7.628, 7.845], [1.308, 4.886, 8.131], [3.225, 1.934, 15.132], [3.9, 2.383, 13.689], [9.919, 5.189, 6.338], [6.635, 0.266, 9.654], [9.389, 8.16, 19.272], [6.574, 5.019, 8.246], [10.076, 2.051, 8.843], [5.82, 3.424, 5.922], [1.761, 3.371, 10.25], [7.459, 1.033, 10.823], [5.299, 6.767, 10.933], [8.407, 9.344, 18.872], [6.456, 7.503, 5.564], [3.933, 2.122, 10.669], [1.044, 6.325, 10.474], [7.07, 8.876, 7.778], [0.078, 8.647, 11.224], [5.085, 5.154, 10.67], [6.483, 4.826, 9.842], [1.179, 3.102, 11.762], [3.527, 1.622, 12.194], [9.27, 9.294, 10.492], [3.097, 2.569, 7.955], [2.08, 8.963, 5.759], [1.762, 10.338, 6.589], [2.645, 7.499, 6.24], [8.332, 1.097, 7.239], [2.472, 10.2, 8.033], [7.482, 9.965, 5.418], [10.321, 6.966, 8.288], [2.52, 8.607, 10.224], [4.007, 6.961, 5.551], [0.359, 5.668, 9.186], [4.15, 0.154, 12.48], [2.395, 1.121, 5.834], [9.569, 9.899, 9.024], [3.992, 4.549, 9.58], [0.201, 0.15, 6.918], [9.241, 6.435, 7.167], [7.943, 5.784, 7.858], [9.464, 3.007, 10.012], [3.154, 8.936, 8.767], [8.715, 0.098, 11.3], [3.203, 3.13, 9.526], [5.884, 4.93, 5.266], [5.678, 4.171, 21.717], [5.681, 7.671, 21.711], [8.206, 0.677, 21.912], [4.782, 7.559, 19.763], [8.203, 7.676, 21.908], [4.422, 0.671, 23.295], [5.613, 0.524, 19.55], [9.672, 4.173, 23.307], [2.952, 7.668, 21.902], [4.849, 10.042, 17.588], [6.277, 5.96, 20.043], [0.431, 0.684, 21.713], [6.786, 4.155, 15.246], [1.817, 2.571, 20.024], [4.423, 4.169, 23.3], [0.806, 7.674, 19.488], [8.502, 2.283, 18.424], [5.712, 2.423, 23.675], [0.902, 9.382, 17.229], [0.428, 4.171, 21.724], [9.672, 7.674, 23.296], [2.902, 9.805, 16.941], [0.349, 4.041, 19.546], [3.272, 2.417, 23.729], [9.237, 0.269, 18.803], [6.59, 1.234, 12.182], [0.464, 9.426, 23.658], [6.744, 1.084, 17.771], [1.84, 9.422, 22.19], [0.43, 7.67, 21.713], [2.956, 0.674, 21.904], [3.273, 9.419, 23.716], [7.169, 9.577, 19.945], [0.649, 0.854, 19.434], [5.797, 4.09, 19.534], [6.872, 3.75, 17.844], [8.522, 5.929, 23.728], [9.675, 0.675, 23.298], [5.683, 0.681, 21.715], [1.836, 2.421, 22.203], [5.818, 8.537, 15.425], [5.711, 9.422, 23.662], [1.784, 2.579, 15.414], [7.088, 5.924, 22.2], [3.022, 6.015, 17.268], [8.203, 4.174, 21.921], [4.183, 4.604, 18.433], [3.273, 5.924, 23.726], [3.082, 2.727, 18.289], [7.09, 9.426, 22.199], [5.207, 7.238, 17.824], [2.716, 7.89, 16.189], [6.417, 2.461, 16.119], [0.741, 6.688, 17.656], [4.421, 7.668, 23.29], [1.836, 5.918, 22.203], [8.525, 9.424, 23.727], [0.562, 3.812, 16.352], [0.462, 5.926, 23.674], [7.088, 2.425, 22.205], [1.907, 1.728, 12.263], [9.713, 2.462, 20.072], [1.797, 4.326, 17.967], [8.448, 2.484, 16.358], [4.548, 2.271, 19.509], [1.422, 9.52, 20.066], [4.504, 9.456, 20.024], [9.63, 4.708, 15.252], [8.524, 2.424, 23.734], [5.712, 5.922, 23.667], [0.464, 2.421, 23.677], [2.952, 4.17, 21.918], [7.012, 2.37, 20.047], [1.148, 5.82, 20.176], [1.93, 7.289, 12.604], [6.885, 7.483, 11.625], [8.155, 4.666, 16.387], [6.335, 9.896, 16.544], [5.891, 6.877, 16.222], [1.349, 4.335, 12.779], [10.03, 6.091, 13.296], [3.261, 5.529, 13.6], [4.206, 2.478, 16.385], [0.315, 2.257, 17.845], [2.946, 7.266, 18.999], [3.136, 0.326, 15.292], [7.608, 6.364, 16.529], [7.839, 6.419, 12.606], [9.428, 4.345, 18.029], [7.715, 9.104, 17.412], [0.801, 7.826, 16.253], [10.283, 7.661, 14.831], [5.809, 10.495, 13.238], [4.477, 5.825, 15.724], [2.474, 0.791, 18.25]]}, "structure_after_r2SCAN": {"cell_angstrom": [10.5, 10.5, 29.0], "elements": "Si Si O O O O O Si O O Si O O O Si O O O Si O O Si Si O O O O Si O O O O Si O Si O Si O Si O O O O O Si O Si Si Si O O Si Si O O O O O O Si O O O O O Si O Si Si O Si O O O O Hf O Hf Hf Hf O O O O O O Hf Hf Hf O O O Hf Hf Hf O O O O O Hf O O O O Hf Hf O O Hf O Hf O O O Hf Hf O O O Hf Hf O O Hf O Hf Hf O Hf O Hf O O O O O O O O O O O O O O O Ti Ti Ti Ti O Pm Pm O O O O O O O O Ti O Ti O O", "tags": "00011101010000001100100100011011000111101101111110000000010110110001011022212212211211211212211211212222111122221212121212111122212211111111222211111111111111111111111", "positions_angstrom": [[7.484, 8.54, 6.23], [7.099, 0.85, 6.219], [1.597, 6.34, 5.888], [4.611, 4.481, 12.039], [6.33, 0.862, 14.737], [6.435, 8.896, 12.371], [4.735, 9.194, 8.897], [1.446, 7.823, 11.083], [6.748, 2.186, 5.352], [10.137, 2.78, 11.477], [2.865, 2.581, 6.355], [6.34, 3.605, 7.463], [8.898, 7.745, 6.277], [1.711, 3.65, 5.918], [1.023, 4.974, 6.529], [5.766, 0.5, 7.118], [1.754, 5.458, 15.171], [8.114, 8.137, 10.274], [5.43, 6.338, 5.994], [4.28, 2.982, 5.715], [7.938, 2.46, 10.269], [6.027, 9.98, 8.369], [9.657, 0.68, 8.049], [9.695, 4.584, 9.668], [5.428, 6.012, 7.609], [2.886, 7.628, 7.845], [1.308, 4.886, 8.131], [3.248, 1.932, 14.911], [4.01, 2.254, 13.494], [9.919, 5.189, 6.338], [6.653, 0.272, 9.618], [9.334, 8.452, 18.832], [6.574, 5.019, 8.246], [10.076, 2.051, 8.843], [5.82, 3.424, 5.922], [1.79, 3.397, 10.222], [7.426, 1.015, 10.828], [5.193, 6.707, 10.939], [8.39, 9.665, 18.406], [6.456, 7.503, 5.564], [3.935, 2.033, 10.549], [1.029, 6.343, 10.457], [7.07, 8.876, 7.778], [0.019, 8.617, 11.21], [5.064, 5.098, 10.645], [6.503, 4.856, 9.85], [1.2, 3.103, 11.717], [3.539, 1.515, 12.056], [9.228, 9.286, 10.453], [3.097, 2.569, 7.955], [2.08, 8.963, 5.759], [1.762, 10.338, 6.589], [2.645, 7.499, 6.24], [8.332, 1.097, 7.239], [2.472, 10.2, 8.033], [7.482, 9.965, 5.418], [10.321, 6.966, 8.288], [2.496, 8.656, 10.212], [4.007, 6.961, 5.551], [0.346, 5.656, 9.176], [4.07, 0.0, 12.312], [2.395, 1.121, 5.834], [9.607, 9.903, 9.018], [4.027, 4.51, 9.507], [0.201, 0.15, 6.918], [9.241, 6.435, 7.167], [7.943, 5.784, 7.858], [9.454, 2.989, 10.02], [3.154, 8.936, 8.767], [8.676, 0.064, 11.292], [3.215, 3.108, 9.495], [5.884, 4.93, 5.266], [5.685, 4.56, 21.19], [5.688, 8.06, 21.184], [8.213, 1.067, 21.384], [4.832, 7.996, 19.227], [8.21, 8.065, 21.381], [4.429, 1.06, 22.768], [5.591, 0.93, 19.063], [9.678, 4.562, 22.779], [2.959, 8.057, 21.374], [4.848, 10.491, 17.241], [6.253, 6.341, 19.498], [0.438, 1.073, 21.186], [6.71, 4.403, 14.716], [1.764, 2.955, 19.498], [4.43, 4.558, 22.773], [0.775, 8.096, 18.951], [8.488, 2.613, 17.943], [5.719, 2.812, 23.147], [0.81, 9.626, 17.118], [0.434, 4.56, 21.196], [9.679, 8.063, 22.768], [2.89, 9.863, 16.912], [0.313, 4.454, 19.061], [3.279, 2.806, 23.202], [9.176, 0.595, 18.489], [6.482, 1.161, 12.125], [0.47, 9.815, 23.13], [6.775, 1.407, 17.324], [1.847, 9.811, 21.663], [0.437, 8.059, 21.186], [2.963, 1.063, 21.377], [3.28, 9.808, 23.188], [7.09, 9.861, 19.414], [0.61, 1.196, 18.941], [5.748, 4.481, 18.991], [6.806, 4.102, 17.308], [8.529, 6.318, 23.201], [9.682, 1.064, 22.771], [5.69, 1.07, 21.188], [1.843, 2.81, 21.676], [5.706, 8.961, 14.879], [5.718, 9.811, 23.135], [1.855, 2.693, 15.162], [7.095, 6.313, 21.673], [2.725, 6.275, 16.756], [8.21, 4.564, 21.393], [4.059, 5.045, 17.976], [3.28, 6.313, 23.199], [3.067, 3.047, 17.801], [7.097, 9.815, 21.671], [5.553, 7.983, 17.366], [2.442, 8.195, 15.666], [6.398, 2.704, 15.604], [0.664, 6.966, 17.153], [4.428, 8.058, 22.763], [1.842, 6.308, 21.675], [8.532, 9.814, 23.199], [0.417, 3.881, 15.858], [0.469, 6.315, 23.147], [7.095, 2.814, 21.678], [1.928, 1.724, 12.201], [9.709, 2.864, 19.578], [1.654, 4.516, 17.439], [8.431, 2.826, 15.864], [4.53, 2.676, 19.039], [1.461, 9.884, 19.588], [4.448, 9.851, 19.582], [9.572, 4.942, 14.78], [8.531, 2.813, 23.207], [5.718, 6.312, 23.14], [0.471, 2.81, 23.15], [2.959, 4.559, 21.39], [6.994, 2.777, 19.541], [1.311, 6.228, 19.593], [1.904, 7.342, 12.538], [6.896, 7.392, 11.423], [8.044, 4.971, 15.844], [6.322, 10.182, 16.207], [5.821, 7.312, 15.736], [1.327, 4.384, 12.68], [10.112, 6.253, 13.016], [3.208, 5.646, 13.334], [4.256, 2.664, 16.045], [0.128, 2.396, 17.295], [2.997, 7.919, 18.221], [3.112, 0.356, 15.191], [7.506, 6.694, 15.874], [7.915, 6.41, 12.422], [9.404, 4.637, 17.525], [7.868, 9.493, 16.872], [0.602, 8.246, 15.84], [10.114, 7.953, 14.435], [5.71, 10.312, 13.113], [4.348, 6.274, 15.401], [2.431, 1.14, 17.81]]}, "notes_on_the_results": {"known_limit": "Where our DFT code holds a lanthanide's 4f shell in the core, it uses pslibrary's PAW files with an added f projector. That projector was set by agreement with VASP, so a repeat in VASP isn't wholly independent. "}, "run_times": ["melt and quench of 2 cells with the learned potential PET-MAD, 64 runs (167 atoms): 2,032 to 8,424 s each on 4 vCPUs (AMD EPYC, Intel Xeon).", "r²SCAN relaxation in our DFT code, 128 runs (167 atoms): 123 to 1,285 s each on 16 vCPUs (AMD EPYC, Intel Xeon).", "HSE06 single point in our DFT code, 4 runs (167 atoms): 502 to 1,219 s each on 16 vCPUs (AMD EPYC, Intel Xeon)."]}